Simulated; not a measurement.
{"formula": "Ge(TeO3)2", "space_group": "P2_1/c", "property": "point defect", "of": {"defect": "interstitial Te"}, "method": {"name": "r²SCAN supercell at one k-point, searched from several starting structures in PBEsol, corrected for its size, and set against HSE06's band edges", "program": "VASP 6.6.1, with our DFT code for the band edges and the permittivity, and pydefect 0.10.1 for the correction", "known_error": "This sort of defect wasn't checked systematically, but donors' levels deeper than 0.1 eV were 0.4 eV from measured ones on average, and anion vacancies' 0.6 eV; formation energies were 0.5 eV off for Schottky and Frenkel pairs, nearly all in halides, and a like calculation of neutral oxygen vacancies was 0.8 eV off."}, "notes": ["Charges from +4 to −2 were calculated, in a supercell of 72 atoms whose images lie 10.5 Å apart. There, at one mean-value k-point, away from Γ, VASP relaxed 23 defect structures with PBEsol, and then, with r²SCAN, the best at each charge that the defect held. A relaxation stops, often at its first step in the second functional, once it is predicted to gain under 4 meV more in the first or 8 meV in the second, and that gain is counted. One that runs out of steps may have up to 50 meV left. The size correction (after Kumagai and Oba) uses a static permittivity of 7.6 to 9.2 by axis.", "The remaining notes are on the crystal's structure and ground state.", "The gap in r²SCAN is typically 20 to 30% too narrow, by our tests."], "caution": "Some of these results are doubtful; see the notes after them.", "structure": {"cell": {"a": 5.249, "b": 7.129, "c": 8.955, "beta": 124.51}, "sites": [["Ge", "2a", 0, 0, 0], ["Te", "4e", 0.3, 0.1565, 0.7804], ["O", "4e", 0.1867, 0.0877, 0.2383], ["O", "4e", 0.2742, 0.7076, 0.588], ["O", "4e", 0.2882, 0.1477, 0.9887]], "relaxed_in": "r²SCAN", "starting_structure": "a measured one from the Crystallography Open Database"}, "values": {"host_band_gap_eV": 5.38, "stable_charges": [4, 2, 1, 0, -2], "further_charges_may_be_stable": true, "transition_levels": [{"charges": "+4/+2", "above_valence_band_eV": 0.99, "below_conduction_band_eV": 4.38}, {"charges": "+2/+1", "above_valence_band_eV": 2.54, "below_conduction_band_eV": 2.84}, {"charges": "+1/0", "above_valence_band_eV": 2.65, "below_conduction_band_eV": 2.72}, {"charges": "0/-2", "above_valence_band_eV": 4.85, "below_conduction_band_eV": 0.53}], "formation_energy_with_fermi_level_at_valence_band_top_eV": {"+4": -4.42, "+3": -3.22, "+2": -2.43, "+1": 0.11, "0": 2.76, "-1": 7.77, "-2": 12.46}, "formation_energy_with_fermi_level_in_mid_gap_eV": 2.76, "growth_for_these_energies": {"favours_the_defect": "most", "chemical_potentials_from_elements_at_0_K_eV": {"Te": 0.0}, "in_equilibrium_with": ["elemental Te"]}, "opposite_growth": {"chemical_potentials_from_elements_at_0_K_eV": {"Te": -1.03}, "in_equilibrium_with": ["O₂ gas at 1000 K and 1 bar", "solid GeO₂ from the Materials Project"], "adds_to_formation_energy_eV": 1.03}, "unpaired_electrons": {"+4": 0, "+2": 0, "+1": 1, "0": 0, "-2": 0}, "capture_of_a_carrier": {"charge_before": 1, "captures": "electron", "zero_phonon_line_eV": 2.72, "relaxation_energy_eV": 0.66, "mean_phonon_energy_meV": 43, "huang_rhys_factor": 15.2, "classical_barrier_to_nonradiative_capture_eV": 1.63, "emission_peak_if_radiative_eV": 2.07, "emission_width_at_300_K_eV": 0.48}}, "ground_state": {"method": "r²SCAN", "program": "our DFT code", "energy_above_hull_meV_per_atom": 0, "magnetic_order": "none"}, "notes_on_the_results": {"notes": ["Aligned by the mean electrostatic potential, HSE06's valence-band top lies 0.62 eV below r²SCAN's, and its conduction-band bottom 0.30 eV above r²SCAN's, whose gap is 4.46 eV with the supercell's settings. These values leave out spin–orbit coupling, which narrows the ground state's gap by 0.09 eV. Unless it is said below, a deep level stays put while those edges move, so its depth changes by that edge's shift.", "The level (+4/+2) takes more than one electron at once (negative U), and there the charge +3 lies 0.21 eV higher. The level (0/−2) takes more than one electron at once (negative U), and there the charge −1 lies 0.16 eV higher.", "At a charge of +4, it has 4 O at 1.95 to 2.20 Å, and one O atom has moved 1.1 Å towards it. At a charge of +2, it has 3 O at 1.89 to 2.29 Å, and one Te atom has moved 1.4 Å away from it. At a charge of +1, with one unpaired electron and 69% of the atoms' spin on one Te, it has 2 O at 2.23 Å. At a charge of 0, it has 2 O at 2.22 Å. At a charge of −2, it has 4 O at 2.57 to 2.89 Å and 2 Te at 2.58 to 3.07 Å.", "At a charge of +1 the defect can capture an electron from the conduction-band bottom, which frees 2.72 eV. The atoms then move, by 4.1 amu^½ Å in mass-weighted distance, and give 0.66 eV to phonons, so the emission peaks at 2.07 eV. Of that relaxation, 0.26 eV is the correction for the cell's size, mostly for the ions' polarisation beyond it. The motion and its forces are only those within the cell. By the forces that set off that motion, the phonons' mean energy is 43 meV, and so the Huang–Rhys factor is 15. That makes the band 0.40 eV wide at half its height in the cold, and 0.48 eV at 300 K. The two states' parabolas cross 1.6 eV up, which is the classical barrier to capture without light. Any error in HSE06's gap passes into these energies. Stiff modes rule the phonons' mean energy, so the Huang–Rhys factor is a lower bound. The electron is taken from its band's edge, though by this method it first traps itself in this crystal, by 0.77 eV, which would lower the zero-phonon line by as much. In our tests in GaN, this method's emission peaks were 0.15 to 0.9 eV too low.", "At a charge of +4 and +2 at least one starting structure didn't settle, or rearranged the whole cell, and is left out. The search stops at a charge of +4, though the defect has more electrons to lose. So a level may be missing, and the formation energy too high where the Fermi level is low.", "O₂ is taken as no richer than at 1000 K and 1 bar, and all else is at 0 K. With the Fermi level less than 1.22 eV above the valence-band top its energy is below zero, so it would form until it had pushed the Fermi level back.", "The size correction reaches 4.2 eV, so the energy at a charge of +4 and +3 is less sure. By this method, the last electron at a charge of −2 is bound hardly more deeply, if at all, than one that traps itself in the perfect crystal, which gains 0.77 eV with its self-interaction avoided. So it may belong or pass to the host, and that charge may not be stable. The charge +1 is stable by only 0.06 eV, which is within this method's error, so it may not be stable at all. Each charge's spin was chosen at a k-point that splits degenerate levels, and in PBEsol unless another came close there, so a higher one may be the true one. Only its likeliest places were calculated, so a lower one may have been missed. Only the nearest neighbours are listed, so longer bonds may be left out. HSE06 often makes so wide a gap too narrow, by a few tenths of an eV or, in the widest, by over 2 eV, so levels may lie further from one edge or both than is given, and one just inside the true gap may be missed. The edges' error also passes into the formation energies of charged states, and of those with a shallow or localised carrier."]}, "run_times": {"this_property": ["Our DFT code, r²SCAN single point (18 atoms, 36 k-points): 9 s on 4 vCPUs (AMD EPYC).", "Our DFT code, HSE06 single point with band energies (18 atoms, 24 k-points, bands at 4 k-points): 73 s on 16 vCPUs (AMD EPYC).", "Our DFT code, r²SCAN single point with band energies (18 atoms, 64 k-points, bands at 4 k-points): 19 s on 4 vCPUs (AMD EPYC).", "Our DFT code, r²SCAN DFPT Γ-point phonons, permittivity and Born charges with their ground state (18 atoms, 36 k-points, further k-points of its own for the field's response): 38 s on 16 vCPUs (AMD EPYC).", "pydefect, finite-size charge corrections, 26 runs: 2 to 3 s each on 4 vCPUs, summing to 61 s.", "Its runs, timed or not, include those on the perfect crystal, and any on an element, but not those behind its hull of competing phases."]}}